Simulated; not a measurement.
{"material": "amorphous La₀.₈Dy₀.₂O₁.₅ on 4H-SiC", "family": "amorphous insulators on GaN and silicon carbide", "design": {"channel": "4H-SiC", "host": "La", "guest": "Dy", "share": 0.2, "nitrogen": 0}, "what": "one periodic stack of partly crystallised La₀.₈Dy₀.₂O₁.₅ and 4H-SiC(0001), with two interfaces", "formula": "Dy7La27C120H24O63Si120", "method": "Quenched from the melt with the learned potential PET-MAD, and partly relaxed in r²SCAN (our DFT code) with the channel's inner planes held. The barriers use this stack's line-up, HSE06 edges for the channel, and dielectric-dependent PBE0 edges for the vibrating glass. The channel is two mirrored halves, whose backs are capped with hydrogen and face each other across a gap.", "check_against_measurements": {"summary": "Barriers for holes were compared with 18 photoemission values from three groups, mostly of simple oxides on GaN. A change of insulator within one group's values was 0.63 eV off, against 1.03 eV for predicting no change, but among the metal oxides alone it was hardly better than predicting no change. Barriers for electrons failed the same check (1.6 eV off, no better than no change), and oxynitrides, the interface's own dipole and the other properties are unchecked.", "properties": {"barrier for holes": {"bar": "missed, with an error in a change of 0.63 eV, where 0.5 was allowed and predicting no change gives 1.03", "least_change_taken_as_resolved": "0.65 eV"}}, "failed": {"barrier for electrons": "an error in a change of 1.63 eV, against a bar of 0.50 and 1.60 for predicting no change"}}, "known_limit": "Against 12 measured cases on GaN and SiC, ten of this method's conduction edges were within about 0.8 eV, as often high as low. MgO's was about 3 eV too low, and that of an oxide of Al and Ti 1.5 eV too high. So a change in the barrier for electrons between insulators was no better than predicting none. Where our DFT code holds a lanthanide's 4f shell in the core, it uses pslibrary's PAW files with an added f projector. That projector was set by agreement with VASP, so a repeat in VASP isn't wholly independent.", "caveats": ["The learned potential treated Dy as Y. DFT has Dy with its 4f shell in the core, so the edges leave out any 4f levels.", "By our own rule, a cell is partly crystallised if its cations' strongest Bragg peak is over half a perfect crystal's. Glassy ones have 0.15 to 0.4 of it, and some lie between.", "The hybrid's gaps of these glasses can miss those of real films by about 2 eV either way. Silica's is 9.9 eV against a measured 8.9 (Afanas'ev and Stesmans, 2000), and MgO's barriers on GaN are 2.3 eV for holes and 0.1 for electrons, against a measured 1.2 and 2.8 (Supardan and colleagues, 2019)."], "caution": "Some of these results are doubtful; see the notes after them.", "quench_ps": 14.1, "partly_crystallised": true, "strongest_bragg_peak_of_the_cations": 0.731, "barriers_ev": {"electrons": 0.36, "holes": 1.489}, "r2scan_gap_at_one_k_point_ev": 1.773, "largest_force_left_ev_angstrom": 0.069, "structure_from_learned_potential": {"lattice_angstrom": [[9.228, 5.328, 0.0], [-9.228, 5.328, 0.0], [0.0, 0.0, 46.262]], "sites_fractional": [["Si", 0.0027, 0.5037, 0.5931], ["Si", 0.1654, 0.8339, 0.5928], ["Si", 0.9982, 0.9975, 0.5944], ["Si", 0.1689, 0.3365, 0.5928], ["Si", 0.3331, 0.6731, 0.5916], ["Si", 0.3382, 0.169, 0.5944], ["Si", 0.4966, 0.5071, 0.5922], ["Si", 0.6667, 0.8341, 0.5888], ["Si", 0.5084, 0.0029, 0.5932], ["Si", 0.6702, 0.3343, 0.5937], ["Si", 0.8294, 0.6651, 0.5925], ["Si", 0.8366, 0.1695, 0.5936], ["C", 0.1661, 0.6695, 0.5782], ["C", 0.3372, 0.0014, 0.58], ["C", 0.1674, 0.1657, 0.5803], ["C", 0.3315, 0.5039, 0.5781], ["C", 0.5016, 0.8359, 0.5777], ["C", 0.5024, 0.338, 0.5801], ["C", 0.6661, 0.6675, 0.5777], ["C", 0.8358, 0.0028, 0.5791], ["C", 0.6707, 0.1696, 0.5791], ["C", 0.8341, 0.501, 0.5791], ["C", 0.9977, 0.833, 0.5793], ["C", 0.0014, 0.3351, 0.5792], ["Si", 0.1661, 0.6669, 0.5379], ["Si", 0.3341, 0.0004, 0.5388], ["Si", 0.1667, 0.1661, 0.5389], ["Si", 0.3326, 0.5003, 0.5379], ["Si", 0.5002, 0.8338, 0.5374], ["Si", 0.5003, 0.3339, 0.5388], ["Si", 0.6665, 0.6666, 0.5374], ["Si", 0.834, 0.0006, 0.538], ["Si", 0.6674, 0.1675, 0.5383], ["Si", 0.8335, 0.5, 0.5384], ["Si", 0.9997, 0.8334, 0.5384], ["Si", 0.0, 0.3336, 0.5384], ["C", 0.1667, 0.5, 0.5245], ["C", 0.3333, 0.8333, 0.5245], ["C", 0.1667, 1.0, 0.5245], ["C", 0.3333, 0.3333, 0.5245], ["C", 0.5, 0.6667, 0.5245], ["C", 0.5, 0.1667, 0.5245], ["C", 0.6667, 0.5, 0.5245], ["C", 0.8333, 0.8333, 0.5245], ["C", 0.6667, 1.0, 0.5245], ["C", 0.8333, 0.3333, 0.5245], ["C", 0.0, 0.6667, 0.5245], ["C", 0.0, 0.1667, 0.5245], ["Si", 0.1667, 0.5, 0.4835], ["Si", 0.3333, 0.8333, 0.4835], ["Si", 0.1667, 1.0, 0.4835], ["Si", 0.3333, 0.3333, 0.4835], ["Si", 0.5, 0.6667, 0.4835], ["Si", 0.5, 0.1667, 0.4835], ["Si", 0.6667, 0.5, 0.4835], ["Si", 0.8333, 0.8333, 0.4835], ["Si", 0.6667, 1.0, 0.4835], ["Si", 0.8333, 0.3333, 0.4835], ["Si", 0.0, 0.6667, 0.4835], ["Si", 0.0, 0.1667, 0.4835], ["C", 0.1667, 0.6667, 0.4699], ["C", 0.3333, 0.0, 0.4699], ["C", 0.1667, 0.1667, 0.4699], ["C", 0.3333, 0.5, 0.4699], ["C", 0.5, 0.8333, 0.4699], ["C", 0.5, 0.3333, 0.4699], ["C", 0.6667, 0.6667, 0.4699], ["C", 0.8333, 0.0, 0.4699], ["C", 0.6667, 0.1667, 0.4699], ["C", 0.8333, 0.5, 0.4699], ["C", 0.0, 0.8333, 0.4699], ["C", 0.0, 0.3333, 0.4699], ["Si", 0.1667, 0.6667, 0.4291], ["Si", 0.3333, 0.0, 0.4291], ["Si", 0.1667, 0.1667, 0.4291], ["Si", 0.3333, 0.5, 0.4291], ["Si", 0.5, 0.8333, 0.4291], ["Si", 0.5, 0.3333, 0.4291], ["Si", 0.6667, 0.6667, 0.4291], ["Si", 0.8333, 0.0, 0.4291], ["Si", 0.6667, 0.1667, 0.4291], ["Si", 0.8333, 0.5, 0.4291], ["Si", 0.0, 0.8333, 0.4291], ["Si", 0.0, 0.3333, 0.4291], ["C", 1.0, 0.5, 0.4156], ["C", 0.1667, 0.8333, 0.4156], ["C", 0.0, 0.0, 0.4156], ["C", 0.1667, 0.3333, 0.4156], ["C", 0.3333, 0.6667, 0.4156], ["C", 0.3333, 0.1667, 0.4156], ["C", 0.5, 0.5, 0.4156], ["C", 0.6667, 0.8333, 0.4156], ["C", 0.5, 1.0, 0.4156], ["C", 0.6667, 0.3333, 0.4156], ["C", 0.8333, 0.6667, 0.4156], ["C", 0.8333, 0.1667, 0.4156], ["Si", 1.0, 0.5, 0.3747], ["Si", 0.1667, 0.8333, 0.3747], ["Si", 0.0, 0.0, 0.3747], ["Si", 0.1667, 0.3333, 0.3747], ["Si", 0.3333, 0.6667, 0.3747], ["Si", 0.3333, 0.1667, 0.3747], ["Si", 0.5, 0.5, 0.3747], ["Si", 0.6667, 0.8333, 0.3747], ["Si", 0.5, 1.0, 0.3747], ["Si", 0.6667, 0.3333, 0.3747], ["Si", 0.8333, 0.6667, 0.3747], ["Si", 0.8333, 0.1667, 0.3747], ["C", 0.1667, 0.6667, 0.361], ["C", 0.3333, 0.0, 0.361], ["C", 0.1667, 0.1667, 0.361], ["C", 0.3333, 0.5, 0.361], ["C", 0.5, 0.8333, 0.361], ["C", 0.5, 0.3333, 0.361], ["C", 0.6667, 0.6667, 0.361], ["C", 0.8333, 0.0, 0.361], ["C", 0.6667, 0.1667, 0.361], ["C", 0.8333, 0.5, 0.361], ["C", 0.0, 0.8333, 0.361], ["C", 0.0, 0.3333, 0.361], ["H", 0.1667, 0.6667, 0.3379], ["H", 0.3333, 0.0, 0.3379], ["H", 0.1667, 0.1667, 0.3379], ["H", 0.3333, 0.5, 0.3379], ["H", 0.5, 0.8333, 0.3379], ["H", 0.5, 0.3333, 0.3379], ["H", 0.6667, 0.6667, 0.3379], ["H", 0.8333, 0.0, 0.3379], ["H", 0.6667, 0.1667, 0.3379], ["H", 0.8333, 0.5, 0.3379], ["H", 0.0, 0.8333, 0.3379], ["H", 0.0, 0.3333, 0.3379], ["Si", 0.0007, 0.4983, 0.9982], ["Si", 0.161, 0.8304, 0.9992], ["Si", 0.9997, 0.9986, 0.0048], ["Si", 0.1703, 0.3314, 0.9992], ["Si", 0.3367, 0.6688, 0.9972], ["Si", 0.3296, 0.1609, 0.9999], ["Si", 0.5026, 0.502, 0.999], ["Si", 0.6706, 0.8379, 0.0004], ["Si", 0.5035, 0.0026, 0.9998], ["Si", 0.668, 0.3327, 0.9966], ["Si", 0.8288, 0.6669, 0.0002], ["Si", 0.8428, 0.1672, 0.0006], ["C", 0.1677, 0.6662, 0.012], ["C", 0.3319, 0.9964, 0.0132], ["C", 0.1683, 0.1668, 0.0147], ["C", 0.3349, 0.5014, 0.0124], ["C", 0.5006, 0.8342, 0.013], ["C", 0.5002, 0.3312, 0.012], ["C", 0.6651, 0.668, 0.0142], ["C", 0.8345, 0.0003, 0.0156], ["C", 0.6721, 0.1693, 0.0126], ["C", 0.833, 0.499, 0.0121], ["C", 0.9982, 0.8301, 0.0146], ["C", 0.0054, 0.3358, 0.0135], ["Si", 0.1671, 0.6664, 0.0535], ["Si", 0.333, 0.9991, 0.0541], ["Si", 0.1669, 0.1669, 0.055], ["Si", 0.3336, 0.5007, 0.0536], ["Si", 0.4995, 0.833, 0.0539], ["Si", 0.5005, 0.333, 0.0535], ["Si", 0.666, 0.6666, 0.0545], ["Si", 0.8334, 1.0, 0.0555], ["Si", 0.6678, 0.1677, 0.0538], ["Si", 0.8329, 0.4992, 0.0535], ["Si", 0.9997, 0.8327, 0.055], ["Si", 0.0012, 0.3344, 0.0541], ["C", 0.1667, 0.5, 0.0679], ["C", 0.3333, 0.8333, 0.0679], ["C", 0.1667, 1.0, 0.0679], ["C", 0.3333, 0.3333, 0.0679], ["C", 0.5, 0.6667, 0.0679], ["C", 0.5, 0.1667, 0.0679], ["C", 0.6667, 0.5, 0.0679], ["C", 0.8333, 0.8333, 0.0679], ["C", 0.6667, 1.0, 0.0679], ["C", 0.8333, 0.3333, 0.0679], ["C", 0.0, 0.6667, 0.0679], ["C", 0.0, 0.1667, 0.0679], ["Si", 0.1667, 0.5, 0.1089], ["Si", 0.3333, 0.8333, 0.1089], ["Si", 0.1667, 1.0, 0.1089], ["Si", 0.3333, 0.3333, 0.1089], ["Si", 0.5, 0.6667, 0.1089], ["Si", 0.5, 0.1667, 0.1089], ["Si", 0.6667, 0.5, 0.1089], ["Si", 0.8333, 0.8333, 0.1089], ["Si", 0.6667, 1.0, 0.1089], ["Si", 0.8333, 0.3333, 0.1089], ["Si", 0.0, 0.6667, 0.1089], ["Si", 0.0, 0.1667, 0.1089], ["C", 0.1667, 0.6667, 0.1225], ["C", 0.3333, 0.0, 0.1225], ["C", 0.1667, 0.1667, 0.1225], ["C", 0.3333, 0.5, 0.1225], ["C", 0.5, 0.8333, 0.1225], ["C", 0.5, 0.3333, 0.1225], ["C", 0.6667, 0.6667, 0.1225], ["C", 0.8333, 0.0, 0.1225], ["C", 0.6667, 0.1667, 0.1225], ["C", 0.8333, 0.5, 0.1225], ["C", 0.0, 0.8333, 0.1225], ["C", 0.0, 0.3333, 0.1225], ["Si", 0.1667, 0.6667, 0.1633], ["Si", 0.3333, 0.0, 0.1633], ["Si", 0.1667, 0.1667, 0.1633], ["Si", 0.3333, 0.5, 0.1633], ["Si", 0.5, 0.8333, 0.1633], ["Si", 0.5, 0.3333, 0.1633], ["Si", 0.6667, 0.6667, 0.1633], ["Si", 0.8333, 0.0, 0.1633], ["Si", 0.6667, 0.1667, 0.1633], ["Si", 0.8333, 0.5, 0.1633], ["Si", 0.0, 0.8333, 0.1633], ["Si", 0.0, 0.3333, 0.1633], ["C", 1.0, 0.5, 0.1768], ["C", 0.1667, 0.8333, 0.1768], ["C", 0.0, 0.0, 0.1768], ["C", 0.1667, 0.3333, 0.1768], ["C", 0.3333, 0.6667, 0.1768], ["C", 0.3333, 0.1667, 0.1768], ["C", 0.5, 0.5, 0.1768], ["C", 0.6667, 0.8333, 0.1768], ["C", 0.5, 1.0, 0.1768], ["C", 0.6667, 0.3333, 0.1768], ["C", 0.8333, 0.6667, 0.1768], ["C", 0.8333, 0.1667, 0.1768], ["Si", 1.0, 0.5, 0.2177], ["Si", 0.1667, 0.8333, 0.2177], ["Si", 0.0, 0.0, 0.2177], ["Si", 0.1667, 0.3333, 0.2177], ["Si", 0.3333, 0.6667, 0.2177], ["Si", 0.3333, 0.1667, 0.2177], ["Si", 0.5, 0.5, 0.2177], ["Si", 0.6667, 0.8333, 0.2177], ["Si", 0.5, 1.0, 0.2177], ["Si", 0.6667, 0.3333, 0.2177], ["Si", 0.8333, 0.6667, 0.2177], ["Si", 0.8333, 0.1667, 0.2177], ["C", 0.1667, 0.6667, 0.2313], ["C", 0.3333, 0.0, 0.2313], ["C", 0.1667, 0.1667, 0.2313], ["C", 0.3333, 0.5, 0.2313], ["C", 0.5, 0.8333, 0.2313], ["C", 0.5, 0.3333, 0.2313], ["C", 0.6667, 0.6667, 0.2313], ["C", 0.8333, 0.0, 0.2313], ["C", 0.6667, 0.1667, 0.2313], ["C", 0.8333, 0.5, 0.2313], ["C", 0.0, 0.8333, 0.2313], ["C", 0.0, 0.3333, 0.2313], ["H", 0.1667, 0.6667, 0.2545], ["H", 0.3333, 0.0, 0.2545], ["H", 0.1667, 0.1667, 0.2545], ["H", 0.3333, 0.5, 0.2545], ["H", 0.5, 0.8333, 0.2545], ["H", 0.5, 0.3333, 0.2545], ["H", 0.6667, 0.6667, 0.2545], ["H", 0.8333, 0.0, 0.2545], ["H", 0.6667, 0.1667, 0.2545], ["H", 0.8333, 0.5, 0.2545], ["H", 0.0, 0.8333, 0.2545], ["H", 0.0, 0.3333, 0.2545], ["La", 0.5753, 0.7118, 0.9295], ["La", 0.1742, 0.1669, 0.6606], ["O", 0.5858, 0.7065, 0.8738], ["O", 0.1933, 0.2171, 0.8479], ["O", 0.4933, 0.3128, 0.8794], ["O", 0.2184, 0.9875, 0.783], ["O", 0.8079, 0.6556, 0.6275], ["La", 0.9823, 0.2264, 0.8631], ["O", 0.8218, 0.6766, 0.9657], ["O", 0.8964, 0.8313, 0.9125], ["O", 0.5114, 0.509, 0.964], ["O", 0.5088, 0.0146, 0.9648], ["O", 0.5531, 0.9167, 0.912], ["O", 0.544, 0.641, 0.7456], ["O", 0.9848, 0.9868, 0.6299], ["O", 0.347, 0.1722, 0.6297], ["O", 0.1536, 0.6714, 0.6823], ["O", 0.8175, 0.8408, 0.7751], ["La", 0.2242, 0.9741, 0.7315], ["Dy", 0.609, 0.6609, 0.7931], ["O", 0.3775, 0.4734, 0.9116], ["La", 0.5248, 0.8591, 0.7291], ["La", 0.8356, 0.7711, 0.8639], ["O", 0.1566, 0.6785, 0.9105], ["O", 0.7493, 0.1116, 0.6938], ["Dy", 0.0951, 0.5991, 0.7251], ["O", 0.3433, 0.6739, 0.9614], ["La", 0.3256, 0.895, 0.9311], ["O", 0.8074, 0.5381, 0.6829], ["O", 0.4204, 0.4135, 0.6828], ["O", 0.6687, 0.1302, 0.8238], ["O", 0.5138, 0.8005, 0.8034], ["O", 0.2104, 0.4742, 0.7397], ["La", 0.6771, 0.3368, 0.8498], ["La", 0.9931, 0.7728, 0.7952], ["O", 0.0021, 0.731, 0.742], ["O", 0.2997, 0.7753, 0.7504], ["O", 0.6875, 0.8605, 0.9659], ["La", 0.048, 0.045, 0.938], ["Dy", 0.4015, 0.4139, 0.7288], ["O", 0.3065, 0.1423, 0.965], ["O", 0.1793, 0.3442, 0.6277], ["La", 0.2673, 0.593, 0.7857], ["O", 0.84, 0.1632, 0.6289], ["La", 0.8894, 0.346, 0.6641], ["La", 0.9273, 0.6274, 0.9297], ["La", 0.1285, 0.6734, 0.8596], ["O", 0.495, 0.5304, 0.6269], ["La", 0.3522, 0.9101, 0.6618], ["La", 0.7264, 0.9378, 0.6584], ["La", 0.2394, 0.2138, 0.7969], ["O", 0.2512, 0.0614, 0.9094], ["La", 0.7964, 0.0417, 0.7955], ["O", 0.4331, 0.1907, 0.8231], ["Dy", 0.6603, 0.228, 0.7267], ["O", 0.0022, 0.2029, 0.9105], ["O", 0.0748, 0.8688, 0.8446], ["O", 0.3873, 0.4708, 0.8042], ["O", 0.5926, 0.3899, 0.7361], ["O", 0.0273, 0.2265, 0.7857], ["La", 0.4488, 0.3136, 0.9314], ["O", 0.138, 0.8265, 0.964], ["La", 0.592, 0.9339, 0.8625], ["O", 0.6415, 0.0737, 0.76], ["O", 0.7503, 0.6143, 0.82], ["O", 0.3378, 0.6956, 0.6261], ["Dy", 0.9785, 0.7546, 0.6612], ["O", 0.1588, 0.9582, 0.6827], ["O", 0.1756, 0.3153, 0.9643], ["O", 0.1001, 0.631, 0.8083], ["O", 0.0874, 0.3153, 0.6844], ["O", 0.3627, 0.9131, 0.8536], ["O", 0.665, 0.3274, 0.9606], ["O", 0.0056, 0.5057, 0.628], ["O", 0.9022, 0.3799, 0.7251], ["O", 0.1557, 0.8323, 0.6278], ["La", 0.4409, 0.0007, 0.8011], ["La", 0.72, 0.1486, 0.9322], ["O", 0.4915, 0.7928, 0.6813], ["O", 0.171, 0.4729, 0.8673], ["O", 0.7444, 0.2017, 0.8814], ["La", 0.7696, 0.6566, 0.7244], ["Dy", 0.6156, 0.4647, 0.6541], ["Dy", 0.2815, 0.0757, 0.862], ["O", 0.8684, 0.1607, 0.9662], ["O", 0.6772, 0.3333, 0.6291], ["O", 0.8287, 0.9846, 0.8443], ["O", 0.2205, 0.1964, 0.7389], ["La", 0.163, 0.4616, 0.9284], ["O", 0.823, 0.8183, 0.6867], ["O", 0.0008, 0.4931, 0.9627], ["O", 0.8773, 0.5665, 0.8769], ["La", 0.3903, 0.466, 0.8615], ["La", 0.3007, 0.5446, 0.6624], ["La", 0.0116, 0.2381, 0.7315], ["O", 0.5302, 0.9988, 0.6278], ["O", 0.4469, 0.0334, 0.7112]]}, "structure_after_r2scan": {"lattice_angstrom": [[9.228, 5.328, 0.0], [-9.228, 5.328, 0.0], [0.0, 0.0, 46.262]], "sites_fractional": [["Si", 0.0006, 0.5013, 0.5931], ["Si", 0.1638, 0.8315, 0.5928], ["Si", 0.9971, 0.9946, 0.5943], ["Si", 0.1669, 0.3334, 0.5927], ["Si", 0.3296, 0.6685, 0.5917], ["Si", 0.3371, 0.167, 0.5943], ["Si", 0.4944, 0.5045, 0.5922], ["Si", 0.6649, 0.8316, 0.5832], ["Si", 0.5065, 0.0015, 0.5934], ["Si", 0.6687, 0.3322, 0.5934], ["Si", 0.8297, 0.6628, 0.5924], ["Si", 0.8336, 0.1678, 0.5938], ["C", 0.1646, 0.6672, 0.5782], ["C", 0.3357, 0.9993, 0.5802], ["C", 0.1658, 0.1634, 0.5803], ["C", 0.33, 0.5013, 0.5782], ["C", 0.4991, 0.8331, 0.5778], ["C", 0.5012, 0.3366, 0.5802], ["C", 0.6653, 0.6652, 0.5777], ["C", 0.8335, 0.0003, 0.5794], ["C", 0.6685, 0.1673, 0.579], ["C", 0.8328, 0.499, 0.5789], ["C", 0.9967, 0.831, 0.5792], ["C", 0.9995, 0.3325, 0.5795], ["Si", 0.1656, 0.6661, 0.538], ["Si", 0.334, 0.0003, 0.5389], ["Si", 0.1668, 0.1655, 0.539], ["Si", 0.3319, 0.4995, 0.5379], ["Si", 0.499, 0.8332, 0.5368], ["Si", 0.4999, 0.3336, 0.5388], ["Si", 0.6664, 0.6655, 0.5368], ["Si", 0.8342, 0.0009, 0.5374], ["Si", 0.6671, 0.1676, 0.5384], ["Si", 0.8337, 0.4997, 0.5384], ["Si", 0.9999, 0.8329, 0.5384], ["Si", 0.9996, 0.3335, 0.5386], ["C", 0.1667, 0.5, 0.5245], ["C", 0.3333, 0.8333, 0.5245], ["C", 0.1667, 1.0, 0.5245], ["C", 0.3333, 0.3333, 0.5245], ["C", 0.5, 0.6667, 0.5245], ["C", 0.5, 0.1667, 0.5245], ["C", 0.6667, 0.5, 0.5245], ["C", 0.8333, 0.8333, 0.5245], ["C", 0.6667, 1.0, 0.5245], ["C", 0.8333, 0.3333, 0.5245], ["C", 0.0, 0.6667, 0.5245], ["C", 0.0, 0.1667, 0.5245], ["Si", 0.1667, 0.5, 0.4835], ["Si", 0.3333, 0.8333, 0.4835], ["Si", 0.1667, 1.0, 0.4835], ["Si", 0.3333, 0.3333, 0.4835], ["Si", 0.5, 0.6667, 0.4835], ["Si", 0.5, 0.1667, 0.4835], ["Si", 0.6667, 0.5, 0.4835], ["Si", 0.8333, 0.8333, 0.4835], ["Si", 0.6667, 1.0, 0.4835], ["Si", 0.8333, 0.3333, 0.4835], ["Si", 0.0, 0.6667, 0.4835], ["Si", 0.0, 0.1667, 0.4835], ["C", 0.1667, 0.6667, 0.4699], ["C", 0.3333, 0.0, 0.4699], ["C", 0.1667, 0.1667, 0.4699], ["C", 0.3333, 0.5, 0.4699], ["C", 0.5, 0.8333, 0.4699], ["C", 0.5, 0.3333, 0.4699], ["C", 0.6667, 0.6667, 0.4699], ["C", 0.8333, 0.0, 0.4699], ["C", 0.6667, 0.1667, 0.4699], ["C", 0.8333, 0.5, 0.4699], ["C", 0.0, 0.8333, 0.4699], ["C", 0.0, 0.3333, 0.4699], ["Si", 0.1667, 0.6667, 0.4291], ["Si", 0.3333, 0.0, 0.4291], ["Si", 0.1667, 0.1667, 0.4291], ["Si", 0.3333, 0.5, 0.4291], ["Si", 0.5, 0.8333, 0.4291], ["Si", 0.5, 0.3333, 0.4291], ["Si", 0.6667, 0.6667, 0.4291], ["Si", 0.8333, 0.0, 0.4291], ["Si", 0.6667, 0.1667, 0.4291], ["Si", 0.8333, 0.5, 0.4291], ["Si", 0.0, 0.8333, 0.4291], ["Si", 0.0, 0.3333, 0.4291], ["C", 1.0, 0.5, 0.4156], ["C", 0.1667, 0.8333, 0.4156], ["C", 0.0, 0.0, 0.4156], ["C", 0.1667, 0.3333, 0.4156], ["C", 0.3333, 0.6667, 0.4156], ["C", 0.3333, 0.1667, 0.4156], ["C", 0.5, 0.5, 0.4156], ["C", 0.6667, 0.8333, 0.4156], ["C", 0.5, 1.0, 0.4156], ["C", 0.6667, 0.3333, 0.4156], ["C", 0.8333, 0.6667, 0.4156], ["C", 0.8333, 0.1667, 0.4156], ["Si", 1.0, 0.5, 0.3747], ["Si", 0.1667, 0.8333, 0.3747], ["Si", 0.0, 0.0, 0.3747], ["Si", 0.1667, 0.3333, 0.3747], ["Si", 0.3333, 0.6667, 0.3747], ["Si", 0.3333, 0.1667, 0.3747], ["Si", 0.5, 0.5, 0.3747], ["Si", 0.6667, 0.8333, 0.3747], ["Si", 0.5, 1.0, 0.3747], ["Si", 0.6667, 0.3333, 0.3747], ["Si", 0.8333, 0.6667, 0.3747], ["Si", 0.8333, 0.1667, 0.3747], ["C", 0.1667, 0.6667, 0.361], ["C", 0.3333, 0.0, 0.361], ["C", 0.1667, 0.1667, 0.361], ["C", 0.3333, 0.5, 0.361], ["C", 0.5, 0.8333, 0.361], ["C", 0.5, 0.3333, 0.361], ["C", 0.6667, 0.6667, 0.361], ["C", 0.8333, 0.0, 0.361], ["C", 0.6667, 0.1667, 0.361], ["C", 0.8333, 0.5, 0.361], ["C", 0.0, 0.8333, 0.361], ["C", 0.0, 0.3333, 0.361], ["H", 0.1667, 0.6667, 0.3379], ["H", 0.3333, 0.0, 0.3379], ["H", 0.1667, 0.1667, 0.3379], ["H", 0.3333, 0.5, 0.3379], ["H", 0.5, 0.8333, 0.3379], ["H", 0.5, 0.3333, 0.3379], ["H", 0.6667, 0.6667, 0.3379], ["H", 0.8333, 0.0, 0.3379], ["H", 0.6667, 0.1667, 0.3379], ["H", 0.8333, 0.5, 0.3379], ["H", 0.0, 0.8333, 0.3379], ["H", 0.0, 0.3333, 0.3379], ["Si", 0.0004, 0.4978, 0.9989], ["Si", 0.1632, 0.8302, 0.9998], ["Si", 0.9992, 0.0001, 0.0105], ["Si", 0.1693, 0.3321, 0.0004], ["Si", 0.3336, 0.6645, 0.9973], ["Si", 0.3255, 0.1567, 0.0004], ["Si", 0.5011, 0.4986, 0.999], ["Si", 0.6681, 0.8364, 0.9989], ["Si", 0.4993, 0.0003, 0.999], ["Si", 0.6668, 0.3322, 0.9962], ["Si", 0.8304, 0.6685, 0.9998], ["Si", 0.8425, 0.1715, 0.0005], ["C", 0.167, 0.6653, 0.0125], ["C", 0.3316, 0.9956, 0.0138], ["C", 0.1666, 0.1662, 0.0155], ["C", 0.3354, 0.5004, 0.0129], ["C", 0.4996, 0.833, 0.0122], ["C", 0.4978, 0.3284, 0.0118], ["C", 0.6651, 0.6678, 0.0133], ["C", 0.8322, 0.0, 0.0148], ["C", 0.6693, 0.1676, 0.012], ["C", 0.832, 0.4996, 0.0119], ["C", 0.9989, 0.8322, 0.0147], ["C", 0.0046, 0.336, 0.0143], ["Si", 0.1676, 0.6663, 0.0536], ["Si", 0.3337, 0.9988, 0.0542], ["Si", 0.1675, 0.1675, 0.056], ["Si", 0.3338, 0.501, 0.0537], ["Si", 0.4991, 0.8324, 0.0534], ["Si", 0.5003, 0.3322, 0.0534], ["Si", 0.6653, 0.6663, 0.0539], ["Si", 0.8319, 0.9997, 0.0557], ["Si", 0.6671, 0.1677, 0.0534], ["Si", 0.8321, 0.4989, 0.0534], ["Si", 0.9999, 0.8323, 0.0557], ["Si", 0.0011, 0.3349, 0.0544], ["C", 0.1667, 0.5, 0.0679], ["C", 0.3333, 0.8333, 0.0679], ["C", 0.1667, 1.0, 0.0679], ["C", 0.3333, 0.3333, 0.0679], ["C", 0.5, 0.6667, 0.0679], ["C", 0.5, 0.1667, 0.0679], ["C", 0.6667, 0.5, 0.0679], ["C", 0.8333, 0.8333, 0.0679], ["C", 0.6667, 1.0, 0.0679], ["C", 0.8333, 0.3333, 0.0679], ["C", 0.0, 0.6667, 0.0679], ["C", 0.0, 0.1667, 0.0679], ["Si", 0.1667, 0.5, 0.1089], ["Si", 0.3333, 0.8333, 0.1089], ["Si", 0.1667, 1.0, 0.1089], ["Si", 0.3333, 0.3333, 0.1089], ["Si", 0.5, 0.6667, 0.1089], ["Si", 0.5, 0.1667, 0.1089], ["Si", 0.6667, 0.5, 0.1089], ["Si", 0.8333, 0.8333, 0.1089], ["Si", 0.6667, 1.0, 0.1089], ["Si", 0.8333, 0.3333, 0.1089], ["Si", 0.0, 0.6667, 0.1089], ["Si", 0.0, 0.1667, 0.1089], ["C", 0.1667, 0.6667, 0.1225], ["C", 0.3333, 0.0, 0.1225], ["C", 0.1667, 0.1667, 0.1225], ["C", 0.3333, 0.5, 0.1225], ["C", 0.5, 0.8333, 0.1225], ["C", 0.5, 0.3333, 0.1225], ["C", 0.6667, 0.6667, 0.1225], ["C", 0.8333, 0.0, 0.1225], ["C", 0.6667, 0.1667, 0.1225], ["C", 0.8333, 0.5, 0.1225], ["C", 0.0, 0.8333, 0.1225], ["C", 0.0, 0.3333, 0.1225], ["Si", 0.1667, 0.6667, 0.1633], ["Si", 0.3333, 0.0, 0.1633], ["Si", 0.1667, 0.1667, 0.1633], ["Si", 0.3333, 0.5, 0.1633], ["Si", 0.5, 0.8333, 0.1633], ["Si", 0.5, 0.3333, 0.1633], ["Si", 0.6667, 0.6667, 0.1633], ["Si", 0.8333, 0.0, 0.1633], ["Si", 0.6667, 0.1667, 0.1633], ["Si", 0.8333, 0.5, 0.1633], ["Si", 0.0, 0.8333, 0.1633], ["Si", 0.0, 0.3333, 0.1633], ["C", 1.0, 0.5, 0.1768], ["C", 0.1667, 0.8333, 0.1768], ["C", 0.0, 0.0, 0.1768], ["C", 0.1667, 0.3333, 0.1768], ["C", 0.3333, 0.6667, 0.1768], ["C", 0.3333, 0.1667, 0.1768], ["C", 0.5, 0.5, 0.1768], ["C", 0.6667, 0.8333, 0.1768], ["C", 0.5, 1.0, 0.1768], ["C", 0.6667, 0.3333, 0.1768], ["C", 0.8333, 0.6667, 0.1768], ["C", 0.8333, 0.1667, 0.1768], ["Si", 1.0, 0.5, 0.2177], ["Si", 0.1667, 0.8333, 0.2177], ["Si", 0.0, 0.0, 0.2177], ["Si", 0.1667, 0.3333, 0.2177], ["Si", 0.3333, 0.6667, 0.2177], ["Si", 0.3333, 0.1667, 0.2177], ["Si", 0.5, 0.5, 0.2177], ["Si", 0.6667, 0.8333, 0.2177], ["Si", 0.5, 1.0, 0.2177], ["Si", 0.6667, 0.3333, 0.2177], ["Si", 0.8333, 0.6667, 0.2177], ["Si", 0.8333, 0.1667, 0.2177], ["C", 0.1667, 0.6667, 0.2313], ["C", 0.3333, 0.0, 0.2313], ["C", 0.1667, 0.1667, 0.2313], ["C", 0.3333, 0.5, 0.2313], ["C", 0.5, 0.8333, 0.2313], ["C", 0.5, 0.3333, 0.2313], ["C", 0.6667, 0.6667, 0.2313], ["C", 0.8333, 0.0, 0.2313], ["C", 0.6667, 0.1667, 0.2313], ["C", 0.8333, 0.5, 0.2313], ["C", 0.0, 0.8333, 0.2313], ["C", 0.0, 0.3333, 0.2313], ["H", 0.1667, 0.6667, 0.2545], ["H", 0.3333, 0.0, 0.2545], ["H", 0.1667, 0.1667, 0.2545], ["H", 0.3333, 0.5, 0.2545], ["H", 0.5, 0.8333, 0.2545], ["H", 0.5, 0.3333, 0.2545], ["H", 0.6667, 0.6667, 0.2545], ["H", 0.8333, 0.0, 0.2545], ["H", 0.6667, 0.1667, 0.2545], ["H", 0.8333, 0.5, 0.2545], ["H", 0.0, 0.8333, 0.2545], ["H", 0.0, 0.3333, 0.2545], ["La", 0.5674, 0.6812, 0.9285], ["La", 0.1699, 0.1547, 0.6599], ["O", 0.5564, 0.6598, 0.871], ["O", 0.1646, 0.1721, 0.8475], ["O", 0.4589, 0.2628, 0.8817], ["O", 0.1977, 0.9582, 0.7828], ["O", 0.8044, 0.6507, 0.6273], ["La", 0.9552, 0.176, 0.865], ["O", 0.8395, 0.6936, 0.9653], ["O", 0.8375, 0.7689, 0.9117], ["O", 0.5124, 0.4992, 0.9639], ["O", 0.4934, 0.0056, 0.9636], ["O", 0.5263, 0.8656, 0.9112], ["O", 0.5265, 0.6153, 0.7458], ["O", 0.9794, 0.9829, 0.6296], ["O", 0.3472, 0.1703, 0.6296], ["O", 0.1428, 0.6544, 0.6822], ["O", 0.7974, 0.8087, 0.7742], ["La", 0.2127, 0.9511, 0.7309], ["Dy", 0.5907, 0.6293, 0.7928], ["O", 0.3575, 0.4421, 0.9124], ["La", 0.514, 0.8391, 0.7292], ["La", 0.805, 0.7227, 0.8621], ["O", 0.1145, 0.632, 0.9111], ["O", 0.7478, 0.0801, 0.6973], ["Dy", 0.0836, 0.5771, 0.7247], ["O", 0.3335, 0.6608, 0.9615], ["La", 0.3032, 0.8451, 0.9307], ["O", 0.8026, 0.5183, 0.6823], ["O", 0.4153, 0.402, 0.6824], ["O", 0.6459, 0.0927, 0.8246], ["O", 0.4997, 0.7732, 0.8028], ["O", 0.1977, 0.4523, 0.7392], ["La", 0.6463, 0.2871, 0.8519], ["La", 0.9755, 0.7394, 0.7943], ["O", 0.9894, 0.7077, 0.741], ["O", 0.288, 0.7565, 0.7501], ["O", 0.6869, 0.862, 0.9639], ["La", 0.0151, 0.967, 0.9375], ["Dy", 0.3889, 0.3908, 0.7282], ["O", 0.2873, 0.1274, 0.9662], ["O", 0.1774, 0.3393, 0.6277], ["La", 0.2538, 0.5655, 0.7852], ["O", 0.8345, 0.157, 0.6291], ["La", 0.8872, 0.3421, 0.6634], ["La", 0.8802, 0.5647, 0.9307], ["La", 0.0967, 0.6282, 0.8599], ["O", 0.4969, 0.5325, 0.6269], ["La", 0.3464, 0.896, 0.6612], ["La", 0.7229, 0.9288, 0.6601], ["La", 0.2177, 0.1825, 0.7966], ["O", 0.2082, 0.9983, 0.9093], ["La", 0.7762, 0.0094, 0.7951], ["O", 0.4084, 0.1526, 0.8242], ["Dy", 0.649, 0.2076, 0.7271], ["O", 0.9721, 0.1376, 0.9119], ["O", 0.0475, 0.8247, 0.8447], ["O", 0.3675, 0.4405, 0.8046], ["O", 0.5824, 0.3712, 0.7355], ["O", 0.0063, 0.1918, 0.7842], ["La", 0.4292, 0.285, 0.9331], ["O", 0.1385, 0.8249, 0.965], ["La", 0.5636, 0.8873, 0.861], ["O", 0.6211, 0.053, 0.7607], ["O", 0.7365, 0.5816, 0.8178], ["O", 0.335, 0.6902, 0.6262], ["Dy", 0.9735, 0.7362, 0.6612], ["O", 0.1465, 0.9426, 0.6828], ["O", 0.1794, 0.3145, 0.9661], ["O", 0.0894, 0.6047, 0.8081], ["O", 0.0804, 0.3018, 0.6838], ["O", 0.3348, 0.8699, 0.8541], ["O", 0.6658, 0.3319, 0.96], ["O", 0.0017, 0.5043, 0.6282], ["O", 0.8898, 0.3586, 0.7247], ["O", 0.1519, 0.828, 0.6278], ["La", 0.4177, 0.9664, 0.8008], ["La", 0.7035, 0.0889, 0.9327], ["O", 0.486, 0.7796, 0.681], ["O", 0.1392, 0.4262, 0.8692], ["O", 0.7208, 0.1565, 0.8832], ["La", 0.756, 0.636, 0.7242], ["Dy", 0.6122, 0.4583, 0.6537], ["Dy", 0.2512, 0.0294, 0.8622], ["O", 0.8713, 0.1724, 0.9664], ["O", 0.6754, 0.3297, 0.6289], ["O", 0.8019, 0.9407, 0.8431], ["O", 0.2105, 0.1737, 0.7388], ["La", 0.1358, 0.4203, 0.9293], ["O", 0.8053, 0.7889, 0.6853], ["O", 0.9985, 0.4872, 0.9637], ["O", 0.8409, 0.516, 0.8773], ["La", 0.3594, 0.4206, 0.8623], ["La", 0.2974, 0.5331, 0.6618], ["La", 0.9979, 0.2146, 0.7303], ["O", 0.5276, 0.9915, 0.6279], ["O", 0.4413, 0.0188, 0.71]]}, "definitions": "The barrier for holes is the channel's valence edge less the insulator's, and that for electrons is the insulator's conduction edge less the channel's. By our own rule, the glass's valence edge passes over one filled level for every 20 anions, which in oxides usually puts it 0.2 to 0.7 eV under the highest, and with nitrogen can put it further. Its conduction edge passes over up to as many empty levels that are spread over fewer than ten atoms.", "notes_on_the_results": {"caveats": ["Half or more of this design's stacks partly crystallised, so its mean barriers aren't those of a wholly amorphous insulator."]}, "run_times": ["r²SCAN and HSE06 on the channel's crystal in our DFT code (8 atoms): 8 s on 16 vCPUs (Intel Xeon).", "melt, quench and vibrations of the glass with PET-MAD, 6 runs (90 atoms): 1,246 to 1,771 s each on 4 vCPUs (AMD EPYC).", "r²SCAN relaxation of the glass in our DFT code, 6 runs (90 atoms): 284 to 1,079 s each on 16 vCPUs (Intel Xeon).", "levels of the glass in our DFT code, once with HSE06 and twice with dielectric-dependent PBE0, 6 runs (90 atoms): 351 to 621 s each on 16 vCPUs (Intel Xeon).", "melt and quench of the insulator on the channel with PET-MAD, 10 runs (265 atoms): 593 to 5,757 s each on 16 vCPUs (AMD EPYC, Intel Xeon).", "r²SCAN relaxation of the stack in our DFT code, 10 runs (361 atoms): 213 to 1,081 s each on 16 vCPUs (Intel Xeon)."]}